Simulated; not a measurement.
{"fragment": "SiHCl3", "formula": "SiHCl3", "covered_by": "Cl*, 10 in the cell, or 8.0 a nm²", "face": "tetragonal WSi₂(112)", "about": "Part of a network of reactions for the thermal atomic layer deposition of WSi2 on itself. The slab was cut from the crystal at rev-vdW-DF2's lattice (a = 3.226, c = 7.858 Å), and is 8.4 Å thick, with its lowest 57% of atoms held and Si outermost. In rev-vdW-DF2 it had the lowest surface energy of 19 endings of 9 low-index faces that aren't polar, each in its smallest cell, at chemical potentials midway between those of the film's equilibria with its two neighbouring solids. In rev-vdW-DF2's tests of this slab with Cl, CO and an adatom, a finer k-mesh than the energies' moved an energy of adsorption by up to 0.005 eV (0.3%), a wider cell (where the site was the same) by 0.04 eV (2.4%), and more held layers by 0.09 eV (5.5%), where the percentages are of those energies' mean size. Its outer atoms shift off their symmetric places, in patterns that lie within 0.02 eV a cell of one another. The film is taken to be this form of the crystal, though it may grow in another, or be amorphous.", "method": "Plane-wave PAW DFT in our DFT code. rev-vdW-DF2 made the structures and vibrations, from starts that learned potentials proposed, and r²SCAN+rVV10, optB88-vdW and RPBE are single points on those structures. optB88-vdW is close kin to rev-vdW-DF2, so their agreement shows little. RPBE has no dispersion, so it binds large fragments too weakly, to the slab and to each other. A star marks what is adsorbed. Energies are electronic, with no zero-point energy unless they say so. PET-MAD ran with D3 dispersion. The slab is W24Si60, with its lowest 48 atoms held, in a cell of 1.24 nm² by 27.5 Å, with a dipole correction. Its k-mesh is 2×2 shifted for structures and 3×3 for energies, which are extrapolated from a Gaussian smearing of 0.2 eV. Each energy had a search for lower electronic states. rev-vdW-DF2's also tested for a magnet, and the other methods have spin only where it found one. In a bond or a structure the slab's atoms are marked (s) and the layer's (l), and z is from the slab's highest atom under the layer alone. Atoms count as bonded within 1.22 times the sum of their covalent radii plus 0.1 Å, and hollows of different stacking aren't told apart. Wavenumbers are with the slab held still, so by the reduced mass the stretch of a bond to one of its atoms is too low, by up to about half where that atom is much the lighter. The layer is held still too, so the stretch of a heavy atom's bond to one of its light atoms can be several times too low. The layer's copies are spectators, and whatever the equation names is added to them. Every structure has that same count, which stay whole on the slab but are arranged anew, and its energy is taken against the layer alone, as its own search arranged it, which needn't be the lowest way. What is added can squeeze the spectators into the rest of a small cell, which can cost more than on a wide face at this coverage. Only a metal atom that is added, bare or in a complex, may bond to spectators, and not if one of its ligands is their like. Any other bond to one counts as another species, and so as another step. Whether such a layer would form, or last at a process's temperature, isn't tested here.", "the_layer_alone_in_rev-vdW-DF2": {"copies_by_their_bonds": {"Cl to 1 Si": 9, "Cl to 1 Si and 1 W": 1}, "it_rebuilds_the_face": "It moves atoms of the slab by up to about 1.8 Å."}, "known_errors": ["Against 9 binding energies of H, O and small molecules on Ru, Rh and Ir, derived from measurements, the mean absolute error was 0.33 eV (29% of the mean size) in rev-vdW-DF2, 0.49 (43%) in r²SCAN+rVV10, 0.33 (29%) in optB88-vdW and 0.29 (25%) in RPBE. In rev-vdW-DF2, all of them were too strong. RPBE's error is mostly that of NH₃ and two alkanes, which it binds too weakly or not at all. In rev-vdW-DF2, 7 differences between them of over 0.2 eV (0.61 on average) were 25% off, and 100% had the right sign. So rev-vdW-DF2 missed our pass mark (0.2 eV and 25%, with differences under 50% off and 85% right in sign). Trends between faces are barely tested. No measured case had a halogen, a precursor or a large ligand, or was on Mo or a compound.", "That check is of clean faces. Among spectators only two values were checked, water's binding among O on Ru and CO's barrier to burning among O on Rh (with 0.44 of a layer, against the measured 0.5), and the mean absolute error was 0.18 eV (20% of the mean size) in rev-vdW-DF2, 0.33 (37%) in r²SCAN+rVV10, 0.18 (21%) in optB88-vdW and 0.27 (30%) in RPBE. These are too few for a pass.", "A lower arrangement may exist. A fragment that is no step's reactant has seldom had such a start.", "Of 161 random states and tops on covered faces, a search twice as long from another seed found one lower by over 0.1 eV for 29 (18%), by 1.12 eV at most, and only a higher one for 25. It found one for 1 of the 2 that had none.", "In 14 random cases with no spin in the narrower cells, VASP's r²SCAN+rVV10 gave the saddles' heights over their two ends within 0.008 eV of this program's on average (1.0% of their mean size), and 0.04 eV at worst."], "search": "The learned potential PET-MAD relaxed 112 starts, and then 64 changes to the lowest. The starts brought the free molecule down onto the layer or into a hole in it, or took its poses from the clean face, so a lower form may lie behind a barrier. Another learned potential relaxed the lowest again. DFT relaxed 2 of the proposed structures.", "reaction": "SiHCl3(g) → SiHCl3*", "its_energy_eV": {"covered": {"rev-vdW-DF2": -0.4, "r²SCAN+rVV10": -0.42, "optB88-vdW": -0.54, "RPBE": 0.24, "range": "0.78 eV, 195% of their mean size (0.14 eV without RPBE)", "signs": "differ, but only by RPBE's"}, "clean": {"rev-vdW-DF2": -0.4, "r²SCAN+rVV10": -0.41, "optB88-vdW": -0.5, "RPBE": 0.22}}, "rise_from_the_clean_face_eV": {"rev-vdW-DF2": 0.0, "r²SCAN+rVV10": -0.01, "optB88-vdW": -0.04, "RPBE": 0.02, "range": "0.06 eV, of values near zero (0.04 eV without RPBE)", "signs": "too near zero to tell"}, "in_rev-vdW-DF2": {"bonded": "it lies clear of the slab", "bonded_on_the_clean_face": "no bond to the slab", "bonds_to_the_slab_Å": "none, and the nearest contact is 3.73 Å", "own_bonds_Å": {"Cl1–Si2": 2.04, "Si2–H3": 1.48, "Si2–Cl4": 2.05, "Si2–Cl5": 2.05}, "bader_charge_e": 0.01, "bader_charges_e": {"Cl1": -0.73, "Si2": 2.8, "H3": -0.62, "Cl4": -0.73, "Cl5": -0.73}, "work_function_eV": {"the_layer_alone": 5.79, "with_it": 5.96}, "wavenumbers_cm-1": "20 24 26 39 49 56 165 167 238 467 565 567 767 770 2227", "to_the_nearest_spectators_Å": ["Cl4–Cl(l) 3.64", "Cl1–Cl(l) 3.69", "Cl5–Cl(l) 3.72"], "structure_Å": "Cl1 0.00 0.00 4.30; Si2 1.78 0.09 3.30; H3 1.54 0.31 1.86; Cl4 2.80 -1.67 3.56; Cl5 2.90 1.63 4.05; Cl(l) 2.42 -1.94 -0.05; Cl(l) -1.63 0.70 1.06; Cl(l) 1.61 3.48 1.08"}, "notes_on_the_results": {"doubts": ["SiHCl3*, with the layer, moves an atom of the slab by about 1.73 Å, so it doesn't simply lie on the face as that was cut."]}, "run_times": ["a search for a fragment's layers with the learned potential PET-MAD (102 atoms): 2,910 s on 16 vCPUs (AMD EPYC).", "anneals by molecular dynamics, and relaxations with a learned potential, and not DFT (94 atoms): 142 s on one shared H100.", "relaxations with a learned potential, and not DFT, 2 runs (94 to 99 atoms): 1 to 2 s each on one shared H100.", "rev-vdW-DF2 relaxation of a slab in our DFT code, 7 runs (94 to 99 atoms): 40 to 220 s each on 16 vCPUs (AMD EPYC, Intel Xeon).", "rev-vdW-DF2 single point on a slab in our DFT code, with a search for lower electronic states, 6 runs (94 to 99 atoms): 32 to 281 s each on 16 vCPUs (AMD EPYC, Intel Xeon).", "a search for a fragment's poses with the learned potential PET-MAD (89 atoms): 519 s on 16 vCPUs (AMD EPYC).", "a search for a fragment's poses among spectators with the learned potential PET-MAD (99 atoms): 559 s on 16 vCPUs (AMD EPYC).", "r²SCAN+rVV10 single point on a slab in our DFT code, with a search for lower electronic states, 3 runs (94 to 99 atoms): 95 to 123 s each on 16 vCPUs (AMD EPYC).", "optB88-vdW single point on a slab in our DFT code, with a search for lower electronic states, 3 runs (94 to 99 atoms): 36 to 97 s each on 16 vCPUs (AMD EPYC, Intel Xeon).", "RPBE single point on a slab in our DFT code, with a search for lower electronic states, 3 runs (94 to 99 atoms): 31 to 88 s each on 16 vCPUs (AMD EPYC, Intel Xeon).", "rev-vdW-DF2 force constants of an adsorbate by finite differences in our DFT code (99 atoms): 417 s on 16 vCPUs (AMD EPYC)."]}